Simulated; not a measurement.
{"formula": "AgV2F11", "space_group": "I4/mcm", "property": "refractive index and optical absorption", "method": {"name": "r²SCAN by independent particles, moved to HSE06's gap, without excitons, local fields, phonons or spin–orbit coupling", "program": "dft", "known_error": "In our tests on 54 crystals with direct gaps over 1.2 eV, it missed the refractive index measured below the gap by 3% on average, while Abbe numbers were about a quarter too high, and absorption near the edge was often only half the measured."}, "notes": ["The onsets share the error of HSE06's gap. In our tests on nine compounds of Cu with an early transition metal, HSE06 was usually too wide, by 0.3 eV on average, and in two such oxides of Ag it was within 0.25.", "The remaining notes are on the crystal's structure and ground state.", "r²SCAN puts Cu's and Ag's filled d levels too high, so such a compound's gap is typically 1 to 2 eV too narrow, and can close."], "caution": "Some of these results are doubtful; see the notes after them.", "values": {"refractive_index_at_long_wavelengths": 1.84, "electronic_permittivity": 3.39, "refractive_index_at_589_nm": 1.98, "refractive_index_at_589_nm_by_polarisation": {"across c": 1.96, "along c": 2.02}, "birefringence_at_long_wavelengths": 0.038, "birefringence_at_589_nm": 0.055, "abbe_number": 5.2, "onset_of_direct_absorption_at_1_per_μm_eV": 2.86, "onset_above_band_gap_eV": 0.05, "onset_of_direct_absorption_at_10_per_μm_eV": 2.95, "direct_absorption_at_589_nm_per_μm": 0, "efficiency_of_an_ideal_solar_cell_0.5_μm_thick_by_direct_absorption_percent": 5.6}, "structure": {"cell": {"a": 8.797, "c": 10.154}, "sites": [["Ag", "4a", 0, 0, 0.25], ["V", "8h", 0.1587, 0.6587, 0], ["F", "4d", 0, 0.5, 0], ["F", "8h", 0.295, 0.795, 0], ["F", "32m", 0.0521, 0.2464, 0.3767]], "relaxed_in": "r²SCAN", "starting_structure": "a calculated one from the Alexandria database"}, "ground_state": {"method": "r²SCAN", "program": "dft", "energy_above_hull_meV_per_atom": 28, "magnetic_order": "none"}, "notes_on_the_results": {"notes": ["Every transition is moved up by 1.22 eV, which makes the least direct gap 2.86 eV, as in HSE06. The band gap in HSE06 is 2.82 eV, and without phonons nothing is absorbed between the two.", "The transition across r²SCAN's least direct gap, at Γ, is weak: its Kane energy 2|p|²/m is 0.02 eV, as a mean over polarisations (0.02 across c and 0.00 along c). Several states lie at each end, and the Kane energy is summed over those at one end. The first transition at that point whose mean Kane energy is 1 eV or more lies 2.53 eV higher. But absorption is strong just above that gap, so the transition across the least direct gap doesn't describe the edge.", "The polarisations' onsets lie close together: their spread, from where one reaches 1 per μm to where all do, is 0.02 eV.", "Up to 10 eV, the mean ε₂, smoothed by 0.1 eV, has peaks of 4.8 at 3.1 eV, 7.6 at 5.7 eV, 0.91 at 7.0 eV and 2.2 at 8.3 eV.", "Sunlight (AM1.5G) offers 3.0 mA/cm² above the band gap of 2.82 eV, of which a film 500 nm thick on a mirror, with no reflection at its front, absorbs 2.4. With only the radiative loss of a perfect absorber with that gap, a film's efficiency would be 5.6%.", "Spin–orbit coupling, which is left out, narrows the least direct gap by 0.16 eV, and may move the onsets by as much. The Abbe number would be lower, with the edge so near to blue light.", "The remaining notes are on the crystal's structure and ground state.", "The crystal's relaxation began in space group Ibam with 28 atoms in the primitive cell, and ended within 0.03 Å of the higher symmetry of space group I4/mcm."]}, "run_times": {"this_property": ["HSE06 single point with band energies (28 atoms, 3×3×3 k-mesh, bands at 5 k-points): 39 s on 16 vCPUs (AMD EPYC).", "r²SCAN single point with independent-particle optics (28 atoms, 4×4×4 k-mesh, 226 bands, k·p interpolation between the k-points): 2.6 min on 4 vCPUs (AMD EPYC).", "r²SCAN single point with independent-particle optics (28 atoms, 4×4×4 k-mesh, 1 k-point for the optics, 60 empty bands): 38 s on 4 vCPUs (AMD EPYC).", "Together these used 24 vCPU-minutes."]}}